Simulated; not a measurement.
{"formula": "K3CePu2S6", "space_group": "C2/m", "property": "effective masses", "method": {"name": "r²SCAN+rVV10 without spin–orbit coupling or phonons, as the bare bands' conductivity masses, averaged over each edge's carriers at 300 K", "program": "The DFT code and BoltzTraP2 26.3.1"}, "notes": ["A carrier's mass is the harmonic mean over directions.", "The distance to the next band is the least at one k-point, among the states within 0.1 eV of the edge.", "A density-of-states mass is that of one band with both spins which would hold as many carriers.", "The moments are held in their order, which a real crystal may have lost at 300 K. Another order, even of nearly the same energy, can halve or double a heavy mass.", "Values are capped at 50 mₑ. A heavier mass is only rough, and the interpolation's noise can make it far too light.", "In reality an actinide's 5f bands are much changed by spin–orbit coupling and by correlation, which are left out, so the figures for any edge that is made of them are only a rough guide.", "Coordinates of k are in the reciprocal axes of the conventional cell.", "The remaining notes are on the crystal's structure and ground state.", "r²SCAN leaves the 4f electron of trivalent Ce at the Fermi level, which can make an insulator a metal. A partly filled 4f shell has several states in r²SCAN, and a calculation can end in one that is up to 0.1 eV per atom above the lowest.", "A partly filled 5f shell has several states in r²SCAN, and a calculation can end in one that is up to 0.1 eV per atom above the lowest, with another gap and another ranking of the magnetic orders.", "r²SCAN puts the filled 5f levels of plutonium too high and the empty ones too low, so the real gap may be much wider than r²SCAN's.", "r²SCAN+rVV10 can choose the wrong magnetic order, or give one to a crystal that really has none."], "caution": "Some of these results are doubtful; see the notes after them.", "structure": {"cell": {"a": 7.187, "b": 12.55, "c": 7.625, "beta": 108.45}, "sites": [["K", "2a", 0, 0, 0], ["K", "4g", 0, 0.3338, 0], ["Ce", "2d", 0, 0.5, 0.5], ["Pu", "4h", 0, 0.1667, 0.5], ["S", "4i", 0.2306, 0, 0.7077], ["S", "8j", 0.2379, 0.3313, 0.7075]], "relaxed_in": "r²SCAN+rVV10", "starting_structure": "a calculated one from the Alexandria database"}, "values": {"electron_mass_mₑ": 14, "electron_masses_by_direction_mₑ": {"along b": 8.2, "along a": 13, "normal to the ab plane": "over 50"}, "electron_density_of_states_mass_mₑ": 8.6, "effective_density_of_conduction_states_at_300_K_per_cm3": 6.3e+20, "conduction_bottom_at": "zone-boundary point k = (0, 0, 0.5)", "distance_to_the_next_conduction_band_of_its_spin_eV": 0.01, "distance_to_the_conduction_bottom_of_the_other_spin_eV": 0.86, "hole_mass_mₑ": "over 50", "hole_masses_by_direction_mₑ": {"along b": "over 50", "at 8° from a": "over 50", "at 8° from the normal to the ab plane": "over 50"}, "hole_density_of_states_mass_mₑ": 16, "effective_density_of_valence_states_at_300_K_per_cm3": 1.7e+21, "valence_top_at": "Γ", "distance_to_the_next_valence_band_of_its_spin_eV": 0.49, "distance_to_the_valence_top_of_the_other_spin_eV": 2.19}, "ground_state": {"method": "r²SCAN+rVV10", "program": "dft", "energy_above_hull_meV_per_atom": 0, "magnetic_order": "ferromagnetic", "kind_of_order_is_decided_in_this_method": false}, "notes_on_the_results": {"notes": ["Electrons, whose edge lies at the zone-boundary point k = (0, 0, 0.5): 8.15 mₑ along b, 12.6 along a and 200 normal to the ab plane, with a harmonic mean of 14.5. Their density-of-states mass, that of one band with both spins which would hold as many carriers as all their valleys do, is 8.55 mₑ. At the edge's own wavevector, the next band of its spin lies 0.06 eV higher. Among the states within 0.1 eV of the edge, that vertical distance falls to about 0.01 eV. The other spin's edge lies about 0.86 eV higher.", "The valence band comes within 0.02 eV of its top at the zone-boundary point k = (0, 0, 0.5) too.", "Holes, whose edge lies at Γ: 99 mₑ along b, 250 at 8° from a and 750 at 8° from the normal to the ab plane, with a harmonic mean of 200. Their band comes within 0.02 eV of that edge at the zone-boundary point k = (0, 0, 0.5), where the gap counts as direct. Their density-of-states mass, that of one band with both spins which would hold as many carriers as all their valleys do, is 16.4 mₑ. At the edge's own wavevector, the next band of its spin lies 0.49 eV lower. Among the states within 0.1 eV of the edge, that vertical distance is no smaller. The other spin's edge lies about 2.19 eV lower.", "HSE06 puts the conduction bottom at zone-boundary point k = (0.5, 0.5, −0.5), so the electrons' masses may differ from these.", "The gap of these bands, 0.26 eV, is well under HSE06's, 2.12, so their edges may be other states than the real ones, or have other shapes.", "The conduction band may be cerium's 4f, which r²SCAN misplaces.", "The remaining notes are on the crystal's structure and ground state.", "The ground state's moments on plutonium are the spins alone, without the orbital moments that spin–orbit coupling brings. The real moments on plutonium, and their order, may be quite different, or they may vanish.", "The magnetic order is undecided, since the lowest states are too close to rank with confidence.", "The gap depends on the order: in r²SCAN+rVV10 and on the same k-points, another state, with opposed spins and no net moment, has a gap that is 0.12 eV wider."], "on_the_method": {"known_error": "We have no test on magnets or on bands as narrow as its electrons' and holes', whose masses depend strongly on the functional, and whose real carriers often hop as small polarons."}}, "run_times": {"this_property": ["r²SCAN+rVV10 single point with band energies, 4 runs (12 atoms, 192 k-points, spin-polarised): from 1.7 min (bands at 55 k-points) to 2.5 min (bands at 320 k-points) on 16 vCPUs (AMD EPYC), summing to 8.7 min.", "BoltzTraP2, band interpolation and Boltzmann transport (12 atoms, 7 bands, 242 irreducible k-points): 4 s on 4 vCPUs (Intel Xeon).", "Together these used 2.3 vCPU-hours."]}}